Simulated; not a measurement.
{"formula": "Na3LaNd2Se6", "space_group": "C2/m", "property": "refractive index and optical absorption", "method": {"name": "r²SCAN+rVV10 by independent particles, moved to HSE06's gap, without excitons, local fields, phonons or spin–orbit coupling", "program": "our DFT code", "known_error": "We have no test with 4f electrons held in the core, and in our tests on 54 other crystals with direct gaps over 1.2 eV, it missed the refractive index measured below the gap by 3% on average."}, "notes": ["The 4f electrons of Nd are held in the core, so every transition from or to them is missing, and the real crystal can absorb light below these onsets. r²SCAN+rVV10 misplaces the f levels of La, so the transitions from or to them are unreliable.", "The onsets share the error of HSE06's gap. In our tests on six semiconductors with 4f electrons in the core, HSE06's gap was narrower than the measured one, mostly an edge of absorption, by 0.35 eV on average and by up to 0.6.", "Coordinates of k are in the reciprocal axes of the conventional cell.", "The remaining notes are on the crystal's structure and ground state.", "Nd is calculated as trivalent, with its 4f electrons held in the core, so their moment and levels are left out. Its PAW file is pslibrary's, regenerated with an added f projector that was set by agreement with VASP.", "The gap in r²SCAN+rVV10 is usually too narrow, but the 4f levels that are left out, above all Pr's and Tb's, can really lie inside a wide gap, and make the real one narrower still."], "structure": {"cell": {"a": 7.415, "b": 12.846, "c": 7.297, "beta": 109.8}, "sites": [["Na", "2a", 0, 0, 0], ["Na", "4g", 0, 0.3336, 0], ["La", "2d", 0, 0.5, 0.5], ["Nd", "4h", 0, 0.1667, 0.5], ["Se", "4i", 0.2431, 0, 0.7415], ["Se", "8j", 0.249, 0.3313, 0.7409]], "relaxed_in": "r²SCAN+rVV10", "starting_structure": "a calculated one from the Alexandria database"}, "values": {"refractive_index_at_long_wavelengths": 2.38, "electronic_permittivity": 5.67, "refractive_index_at_589_nm": 2.56, "refractive_index_at_589_nm_by_polarisation": {"perpendicular to the ab plane": 2.44, "along b": 2.61, "along a": 2.61}, "birefringence_at_long_wavelengths": 0.132, "birefringence_at_589_nm": 0.173, "abbe_number": 9.6, "onset_of_direct_absorption_at_1_per_μm_eV": 3.29, "onset_above_band_gap_eV": 0.68, "onset_of_direct_absorption_at_10_per_μm_eV": 3.36, "direct_absorption_at_589_nm_per_μm": 0, "efficiency_of_an_ideal_solar_cell_0.5_μm_thick_by_direct_absorption_percent": 1.9}, "ground_state": {"method": "r²SCAN+rVV10", "program": "our DFT code", "energy_above_hull_meV_per_atom": 0, "magnetic_order_without_4f_moments": "none"}, "notes_on_the_results": {"notes": ["Every transition is moved up by 0.46 eV, which makes the least direct gap 2.97 eV, as in HSE06. The band gap in HSE06 is 2.61 eV, and without phonons nothing is absorbed between the two.", "The transition across r²SCAN+rVV10's least direct gap, at the zone-boundary point k = (0.5, 0.5, −0.5), is forbidden or nearly so: its Kane energy 2|p|²/m is under 0.01 eV. The first transition at that point whose mean Kane energy is 1 eV or more lies 0.37 eV higher.", "Direct absorption that is under 1 per μm, but can still matter in a thick piece, begins at the least direct gap of 2.97 eV.", "The polarisations' onsets lie close together: their spread, from where one reaches 1 per μm to where all do, is 0.02 eV.", "Up to 10 eV, the mean ε₂, smoothed by 0.1 eV, has peaks of 9.2 at 3.9 eV and 10 at 6.4 eV.", "Sunlight (AM1.5G) offers 4.9 mA/cm² above the band gap of 2.61 eV, of which a film 500 nm thick on a mirror, with no reflection at its front, absorbs 0.9 by direct transitions. With only the radiative loss of a perfect absorber with that gap, a film's efficiency would be 1.9%. With so indirect a gap a real film also absorbs with a phonon's help, as silicon does, and could be far more efficient."]}, "run_times": {"this_property": ["Our DFT code, HSE06 single point with band energies (12 atoms, 30 k-points, bands at 6 k-points): 3.1 min on 16 vCPUs (Intel Xeon).", "Our DFT code, r²SCAN+rVV10 single point with independent-particle optics (12 atoms, 60 k-points, 30-point k-mesh for the optics, 159 bands, k·p interpolation between the k-points): 3.4 min on 4 vCPUs (Intel Xeon).", "Our DFT code, r²SCAN+rVV10 single point with independent-particle optics (12 atoms, 60 k-points, 1 k-point for the optics, 48 empty bands): 66 s on 4 vCPUs (Intel Xeon).", "Together these used 67 vCPU-minutes."]}}